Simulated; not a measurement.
{"material": "Hf0.5Zr0.5O2 with Ba on 6.25% of the cation sites and W on 6.25% of the cation sites, stress-free", "wanted": "its permittivity, stiffness and piezoelectric constants", "series": ["Hf0.5Zr0.5O2 with 2 X on cation sites and 2 W on cation sites, in a cell of 32 formula units, stress-free: the element X changes", "Hf0.5Zr0.5O2 with n Ba on cation sites and n W on cation sites, in a cell of 32 formula units, stress-free: the number n changes", "Fluorite oxides with 2 Ba on cation sites and 2 W on cation sites, in a cell of 32 formula units, stress-free: the host changes"], "method": "Plane-wave PAW DFT in our DFT code, at 0 K, in a neutral periodic cell of 32 formula units, Hf14Zr14Ba2W2O64, with a smooth cutoff centred at 570 eV (510 in HSE06). Structures were searched with the learned potential PET-MAD, and relaxed on the forces of r²SCAN+rVV10. The cations are in one fixed quasi-random arrangement. The search for the tetragonal phase leans against forms in which Hf and Zr lose their eighth bond, so such a form can lie lower. The cell's edges are relaxed and its angles held, but for the monoclinic one. Values in r²SCAN, PBEsol, LDA and HSE06 are each relaxed again in that functional, on its own lattice. Gaps are between the last filled and the first empty level on four k-points that include Γ, after a search for lower electronic states. Optical permittivities and Born charges are by perturbation theory, on k-points that our DFT code refines. The ions' harmonic response, the stiffness and the Berry phases are by finite differences on the k-point (¼, ¼, ¼), and in HSE06 on those four points.", "definitions": "Permittivities are relative and at fixed strain, stiffnesses are at fixed field, and piezoelectric constants are the proper ones. All are those of one domain, with no part from moving walls, hopping defects or a change of phase. Axes 1, 2 and 3 are x, y and z, which lie along or near each cell's a, b and c. In the polar phase a is the long axis, and c points along the polarisation as counted from the fluorite structure. The tetragonal phase has a cell like the fluorite's, and its fourfold axis is that of its largest shift, which is usually a. d33f is along c, with the plane across it clamped. A mean is a third of the trace. The effective polar frequency is that at which one vibration with all the Born charges' strength would give the ions' part of the permittivity. The shifts are means along axis 3, for a field or a strain along it, and linearity is tested only there. Coordinations are Hoppe's effective ones.", "known_errors": ["Mean errors of r²SCAN+rVV10 against measurements at room temperature, with marks that were set beforehand: monoclinic and polar fluorites' static permittivity, 17% on 4 values (mark 25%); bulk yttria-stabilised zirconia's static permittivity, 21% on 4 values (mark 20%) and 44% on 1 change with doping, which misses; doped tetragonal and cubic films' static permittivity, 41% on 6 values (mark 25%), which misses; yttria-stabilised zirconia's optical permittivity, 9% on 1 value (mark 10%).", "For HfO2 and its alloys alone, the sizes were off by these amounts: static permittivity −31 to +145% (8 values).", "For ZrO2 and its alloys alone, the sizes were off by these amounts: static permittivity −11 to +27% (6 values); optical permittivity +9% (1 value).", "Laboratories differ by up to about half on these permittivities. Stiffnesses, piezoelectric constants, strained films and uncompensated vacancies weren't checked against measurements.", "Against denser k-meshes, in one or two doped cells, the semilocal permittivities, stiffnesses and e33 moved by 0.2% at most, and the shears' e by under 2%, but the one k-point splits tetragonal HfO2's two equal principal values by up to 6%.", "In 16 polar cells VASP, along our DFT code's patterns of shifts, differed on average by 2.9% in the ions' part of ε33, 3.7% in e33 and 0.6% in C33.", "In 3 doped hafnias, the standard deviation between two or three quasi-random arrangements was 0 to 2% in the monoclinic phase's mean static permittivity, 1 to 5% in the polar one's, 18 to 39% in the tetragonal one's and 7 to 43% in e33.", "In 5 doped zirconias, the standard deviation between two or three quasi-random arrangements was 0 to 1% in the monoclinic phase's mean static permittivity, 1 to 10% in the polar one's, 2 to 7% in the tetragonal one's and 3 to 32% in e33."], "doubts": ["Some of these results are doubtful; see the notes after them."], "phases": {"polar orthorhombic (Pca2₁)": {"mean_static_permittivity": {"r²SCAN+rVV10": 29.2, "r²SCAN": 31.5, "PBEsol": 29.7, "LDA": 27.3, "HSE06": 30.7}, "static_permittivity_11_22_33": {"r²SCAN+rVV10": [23.3, 32.2, 32.1], "r²SCAN": [23.5, 35.6, 35.6], "PBEsol": [24.6, 34.3, 30.1], "LDA": [23.3, 31.1, 27.5], "HSE06": [22.6, 35.0, 34.5]}, "mean_optical_permittivity": {"r²SCAN+rVV10": 4.96, "r²SCAN": 4.91, "PBEsol": 5.46, "LDA": 5.48, "HSE06": 4.56}, "e33_C_per_m2": {"r²SCAN+rVV10": -2.34, "r²SCAN": -2.25, "PBEsol": -1.87, "LDA": -1.96, "HSE06": -2.14}, "e31_C_per_m2": {"r²SCAN+rVV10": -3.19, "r²SCAN": -3.55, "PBEsol": -2.56, "LDA": -1.79, "HSE06": -3.74}, "e32_C_per_m2": {"r²SCAN+rVV10": -2.1, "r²SCAN": -2.33, "PBEsol": -1.68, "LDA": -1.44, "HSE06": -2.12}, "e15_C_per_m2": {"r²SCAN+rVV10": -0.45, "r²SCAN": -0.59, "PBEsol": -0.31, "LDA": -0.18, "HSE06": -0.61}, "e24_C_per_m2": {"r²SCAN+rVV10": 0.66, "r²SCAN": 0.65, "PBEsol": 0.72, "LDA": 0.85, "HSE06": 0.47}, "d33_pm_per_V": {"r²SCAN+rVV10": -4.1, "r²SCAN": -3.2, "PBEsol": -3.3, "LDA": -4.7, "HSE06": -3.5}, "d31_pm_per_V": {"r²SCAN+rVV10": -11.1, "r²SCAN": -15.1, "PBEsol": -7.5, "LDA": -3.2, "HSE06": -20.6}, "d32_pm_per_V": {"r²SCAN+rVV10": -1.8, "r²SCAN": -2.4, "PBEsol": -1.0, "LDA": -0.7, "HSE06": -1.0}, "d15_pm_per_V": {"r²SCAN+rVV10": -7.1, "r²SCAN": -11.5, "PBEsol": -4.2, "LDA": -2.3, "HSE06": -13.6}, "d24_pm_per_V": {"r²SCAN+rVV10": 11.0, "r²SCAN": 11.4, "PBEsol": 10.3, "LDA": 11.5, "HSE06": 7.1}, "d33f_pm_per_V": {"r²SCAN+rVV10": -7.1, "r²SCAN": -6.91, "PBEsol": -5.82, "LDA": -6.08, "HSE06": -6.65}, "C11_C22_C33_GPa": {"r²SCAN+rVV10": [237, 319, 328], "r²SCAN": [206, 301, 329], "PBEsol": [274, 335, 328], "LDA": [335, 363, 340], "HSE06": [179, 306, 332]}, "C23_C13_C12_GPa": {"r²SCAN+rVV10": [111, 72, 90], "r²SCAN": [106, 65, 72], "PBEsol": [124, 93, 116], "LDA": [139, 118, 147], "HSE06": [105, 51, 63]}, "C44_C55_C66_GPa": {"r²SCAN+rVV10": [75, 59, 90], "r²SCAN": [70, 48, 78], "PBEsol": [74, 65, 98], "LDA": [80, 75, 111], "HSE06": [69, 43, 76]}, "Hill_bulk_and_shear_moduli_GPa": {"r²SCAN+rVV10": [154, 82], "r²SCAN": [142, 75], "PBEsol": [176, 86], "LDA": [205, 94], "HSE06": [130, 72]}, "gap_eV": {"r²SCAN+rVV10": 2.83, "r²SCAN": 2.93, "PBEsol": 2.44, "LDA": 2.36, "HSE06": 4.11}, "lattice_constants_A": {"r²SCAN+rVV10": [5.313, 5.098, 5.124], "r²SCAN": [5.345, 5.113, 5.139], "PBEsol": [5.275, 5.092, 5.113], "LDA": [5.222, 5.053, 5.07], "HSE06": [5.343, 5.105, 5.132]}, "what_explains_them_in_r²SCAN+rVV10": {"volume_per_cation_site_A3": 34.7, "density_g_per_cm3": 8.139, "by_element": {"Ba": {"coordination": 7.0, "bond_A": 2.513, "bader_charge_e": 1.55, "mean_born_charge_e": 2.91, "shift_against_O_pm_per_MV_per_cm": 1.22, "shift_against_O_pm_per_percent_of_strain": -2.42}, "Hf": {"coordination": 6.3, "bond_A": 2.122, "bader_charge_e": 2.72, "mean_born_charge_e": 5.28, "shift_against_O_pm_per_MV_per_cm": 1.24, "shift_against_O_pm_per_percent_of_strain": -1.59}, "Zr": {"coordination": 6.5, "bond_A": 2.145, "bader_charge_e": 2.68, "mean_born_charge_e": 5.37, "shift_against_O_pm_per_MV_per_cm": 1.21, "shift_against_O_pm_per_percent_of_strain": -1.5}, "W": {"coordination": 5.7, "bond_A": 1.932, "bader_charge_e": 3.12, "mean_born_charge_e": 6.71, "shift_against_O_pm_per_MV_per_cm": 1.17, "shift_against_O_pm_per_percent_of_strain": -2.33}, "O": {"coordination": 3.1, "bond_A": 2.114, "bader_charge_e": -1.33, "mean_born_charge_e": -2.63}}, "largest_shear_stress_that_the_held_shape_leaves_GPa": 0.7, "anions'_mean_polar_shift_A": 0.251, "effective_polar_frequency_per_cm": 264, "ions'_part_of_the_permittivity_33": {"linear": 27.2, "between fields of ±1 MV/cm": 27.6}, "with_the_ions_clamped": {"e33_C_per_m2": 0.59, "C33_GPa": 428}, "ions'_part_of_e33_C_per_m2": {"linear": -2.93, "between strains of ±0.5%": -3.01}}}, "tetragonal (P4₂/nmc)": {"mean_static_permittivity": {"r²SCAN+rVV10": 38.1, "r²SCAN": 34.8, "PBEsol": 40.5, "LDA": 36.5, "HSE06": 33.7}, "static_permittivity's_principal_values": {"r²SCAN+rVV10": [24.3, 37.4, 52.8], "r²SCAN": [23.8, 38.2, 42.5], "PBEsol": [26.0, 40.5, 54.9], "LDA": [25.4, 40.1, 44.1], "HSE06": [23.4, 37.5, 40.1]}, "mean_optical_permittivity": {"r²SCAN+rVV10": 4.95, "r²SCAN": 4.9, "PBEsol": 5.4, "LDA": 5.43, "HSE06": 4.57}, "Hill_bulk_and_shear_moduli_GPa": {"r²SCAN+rVV10": [186, 53]}, "gap_eV": {"r²SCAN+rVV10": 3.22, "r²SCAN": 3.24, "PBEsol": 2.84, "LDA": 2.77, "HSE06": 4.42}, "lattice_constants_A": {"r²SCAN+rVV10": [5.215, 5.157, 5.133], "r²SCAN": [5.24, 5.166, 5.151], "PBEsol": [5.202, 5.149, 5.126], "LDA": [5.149, 5.107, 5.082], "HSE06": [5.232, 5.158, 5.14]}, "share_of_Hf_and_Zr_with_eight_bonds_of_those_that_vacancies_allow": {"r²SCAN+rVV10": 0.5, "r²SCAN": 0.46, "PBEsol": 0.5, "LDA": 0.54, "HSE06": 0.46}, "what_explains_them_in_r²SCAN+rVV10": {"volume_per_cation_site_A3": 34.51, "density_g_per_cm3": 8.184, "by_element": {"Ba": {"coordination": 7.9, "bond_A": 2.562, "bader_charge_e": 1.55, "mean_born_charge_e": 2.87, "shift_against_O_pm_per_MV_per_cm": 1.34}, "Hf": {"coordination": 6.4, "bond_A": 2.125, "bader_charge_e": 2.73, "mean_born_charge_e": 5.29, "shift_against_O_pm_per_MV_per_cm": 1.38}, "Zr": {"coordination": 6.7, "bond_A": 2.159, "bader_charge_e": 2.69, "mean_born_charge_e": 5.4, "shift_against_O_pm_per_MV_per_cm": 1.38}, "W": {"coordination": 4.7, "bond_A": 1.862, "bader_charge_e": 3.09, "mean_born_charge_e": 6.32, "shift_against_O_pm_per_MV_per_cm": 0.61}, "O": {"coordination": 3.0, "bond_A": 2.116, "bader_charge_e": -1.33, "mean_born_charge_e": -2.63}}, "largest_shear_stress_that_the_held_shape_leaves_GPa": 0.5, "anions'_mean_tetragonal_shift_along_a_b_c_A": [0.25, 0.13, 0.08], "effective_polar_frequency_per_cm": 223, "ions'_part_of_the_permittivity_33": {"linear": 32.3, "between fields of ±1 MV/cm": 32.4}}}, "monoclinic (P2₁/c)": {"mean_static_permittivity": {"r²SCAN+rVV10": 23.6, "r²SCAN": 23.8, "PBEsol": 24.1, "LDA": 23.0, "HSE06": 23.0}, "static_permittivity's_principal_values": {"r²SCAN+rVV10": [18.5, 23.3, 29.2], "r²SCAN": [18.8, 23.6, 29.2], "PBEsol": [19.8, 25.0, 27.5], "LDA": [18.8, 23.4, 27.0], "HSE06": [18.2, 22.7, 28.2]}, "mean_optical_permittivity": {"r²SCAN+rVV10": 4.75, "r²SCAN": 4.72, "PBEsol": 5.19, "LDA": 5.29, "HSE06": 4.4}, "Hill_bulk_and_shear_moduli_GPa": {"r²SCAN+rVV10": [181, 64]}, "gap_eV": {"r²SCAN+rVV10": 3.03, "r²SCAN": 3.07, "PBEsol": 2.58, "LDA": 2.29, "HSE06": 4.24}, "lattice_constants_A": {"r²SCAN+rVV10": [5.428, 5.201, 5.16], "r²SCAN": [5.453, 5.218, 5.164], "PBEsol": [5.395, 5.19, 5.182], "LDA": [5.294, 5.12, 5.182], "HSE06": [5.448, 5.216, 5.155]}, "what_explains_them_in_r²SCAN+rVV10": {"angles_deg": [90.0, 90.0, 97.2], "volume_per_cation_site_A3": 36.13, "density_g_per_cm3": 7.817, "by_element": {"Ba": {"coordination": 6.6, "bond_A": 2.511, "bader_charge_e": 1.55, "mean_born_charge_e": 2.92, "shift_against_O_pm_per_MV_per_cm": 0.87}, "Hf": {"coordination": 6.2, "bond_A": 2.108, "bader_charge_e": 2.72, "mean_born_charge_e": 5.26, "shift_against_O_pm_per_MV_per_cm": 0.81}, "Zr": {"coordination": 6.3, "bond_A": 2.134, "bader_charge_e": 2.68, "mean_born_charge_e": 5.31, "shift_against_O_pm_per_MV_per_cm": 0.8}, "W": {"coordination": 5.5, "bond_A": 1.91, "bader_charge_e": 3.16, "mean_born_charge_e": 6.99, "shift_against_O_pm_per_MV_per_cm": 0.81}, "O": {"coordination": 3.0, "bond_A": 2.099, "bader_charge_e": -1.33, "mean_born_charge_e": -2.62}}, "largest_shear_stress_that_the_held_shape_leaves_GPa": 3.1, "effective_polar_frequency_per_cm": 296, "ions'_part_of_the_permittivity_33": {"linear": 19.9, "between fields of ±1 MV/cm": 20.0}}}}, "changes": {"from": "Hf0.5Zr0.5O2, stress-free", "the polar phase's mean static permittivity": {"r²SCAN+rVV10": 6.3, "r²SCAN": 7.9, "PBEsol": 5.5, "LDA": 4.6, "HSE06": 8.0, "methods_agree_on_the_sign": "yes"}, "the polar phase's e33, in C/m²": {"r²SCAN+rVV10": -0.82, "r²SCAN": -0.88, "PBEsol": -0.43, "LDA": -0.35, "HSE06": -0.79, "methods_agree_on_the_sign": "yes"}, "the polar phase's d33 with its plane clamped, in pm/V": {"r²SCAN+rVV10": -3.22, "r²SCAN": -3.43, "PBEsol": -2.0, "LDA": -1.92, "HSE06": -3.33, "methods_agree_on_the_sign": "yes"}, "the tetragonal phase's mean static permittivity": {"r²SCAN+rVV10": -22.1, "r²SCAN": -42.5, "PBEsol": -22.9, "LDA": -9.7, "HSE06": -29.2, "methods_agree_on_the_sign": "yes"}, "the monoclinic phase's mean static permittivity": {"r²SCAN+rVV10": 5.1, "r²SCAN": 5.0, "PBEsol": 4.7, "LDA": 4.5, "HSE06": 4.9, "methods_agree_on_the_sign": "yes"}}, "r²SCAN+rVV10_structure_of_the_polar_phase": {"cell_A": [[10.626, 0.0, 0.0], [0.0, 10.196, 0.0], [0.0, 0.0, 10.248]], "fractional_positions": {"Ba": "0.9911 0.9991 0.9973; 0.4969 0.5047 0.5079", "Hf": "0.9833 0.9911 0.4975; 0.0139 0.7577 0.2512; 0.9901 0.4907 0.4953; 0.0182 0.2549 0.7397; 0.7328 0.7709 0.5015; 0.7365 0.2504 0.4984; 0.5019 0.7609 0.7541; 0.5169 0.7603 0.2447; 0.4831 0.4910 0.0018; 0.5071 0.2522 0.7548; 0.2626 0.9890 0.2475; 0.2329 0.7498 0.9978; 0.2298 0.7622 0.4968; 0.2327 0.2567 0.0009", "Zr": "0.0147 0.7547 0.7439; 0.9906 0.4913 0.0011; 0.0189 0.2593 0.2552; 0.7620 0.9881 0.7511; 0.7638 0.9910 0.2517; 0.7375 0.7566 0.0075; 0.7681 0.4938 0.2463; 0.7249 0.2600 0.0016; 0.4830 0.9904 0.0006; 0.4868 0.9969 0.5039; 0.2616 0.9870 0.7506; 0.2606 0.4882 0.7528; 0.2669 0.4954 0.2491; 0.2378 0.2552 0.5026", "W": "0.7811 0.4925 0.7414; 0.5117 0.2578 0.2536", "O": "0.8540 0.8330 0.8600; 0.8813 0.8569 0.6203; 0.8680 0.8595 0.3768; 0.8659 0.8365 0.1374; 0.9355 0.5755 0.8059; 0.8169 0.5862 0.5848; 0.9314 0.5918 0.3242; 0.8182 0.5843 0.0691; 0.8457 0.3646 0.8645; 0.8947 0.3578 0.6195; 0.8599 0.3615 0.3768; 0.8898 0.3577 0.1222; 0.9130 0.1040 0.7894; 0.8147 0.0883 0.5582; 0.9303 0.0950 0.3233; 0.7943 0.1043 0.0904; 0.6119 0.8716 0.8750; 0.6318 0.9215 0.6201; 0.6144 0.8869 0.3764; 0.6308 0.8975 0.1235; 0.6916 0.6107 0.8290; 0.5946 0.6892 0.6045; 0.6783 0.6484 0.3385; 0.5733 0.6554 0.0752; 0.5924 0.3721 0.8874; 0.6655 0.3798 0.6523; 0.6147 0.3674 0.3564; 0.6308 0.3920 0.1282; 0.6651 0.1387 0.8425; 0.5643 0.1721 0.5730; 0.6677 0.1491 0.3291; 0.5535 0.1640 0.0951; 0.3629 0.8571 0.8801; 0.3860 0.8608 0.6279; 0.3635 0.8664 0.3762; 0.3912 0.8569 0.1250; 0.4350 0.5924 0.8264; 0.3013 0.6134 0.5967; 0.4219 0.6029 0.2957; 0.3165 0.5862 0.0654; 0.3559 0.3621 0.8836; 0.3689 0.3386 0.6396; 0.3700 0.3388 0.3600; 0.3946 0.3502 0.1302; 0.4241 0.0908 0.8260; 0.3194 0.0868 0.5697; 0.4379 0.1042 0.3148; 0.3151 0.0861 0.0708; 0.1296 0.8704 0.8567; 0.1306 0.8938 0.6177; 0.1103 0.8943 0.3723; 0.1512 0.8708 0.1363; 0.1673 0.6363 0.8389; 0.0588 0.6612 0.5667; 0.1773 0.6547 0.3297; 0.0606 0.6600 0.0739; 0.1044 0.3770 0.8764; 0.1333 0.3965 0.6228; 0.1193 0.3924 0.3769; 0.1413 0.4087 0.1211; 0.1731 0.1471 0.8310; 0.0721 0.1569 0.5709; 0.1853 0.1505 0.3305; 0.0855 0.1802 0.0966"}}, "notes_on_the_results": {"doubts": ["The polar phase's softest strain has a modulus of 51 GPa in r²SCAN+rVV10, 45 GPa in r²SCAN, 61 GPa in PBEsol, 70 GPa in LDA and 40 GPa in HSE06, so the constants d that involve it are uncertain.", "In every method the tetragonal cell has distorted with the cell's own period, and only 46 to 54% of the Hf and Zr that could have eight bonds keep them. That can halve its permittivity."]}, "run_times": ["one phase's search with PET-MAD, and its r²SCAN+rVV10 relaxations in our DFT code, 6 runs (96 atoms): 130 to 1,304 s each on 8 vCPUs (AMD EPYC, Intel Xeon).", "r²SCAN+rVV10 relaxations and responses to fields and strains, for 3 phases, in our DFT code (96 atoms): 7,707 s on 16 vCPUs (Intel Xeon).", "the phases relaxed again in r²SCAN, in our DFT code, with steps from PET-MAD (96 atoms): 176 s on 8 vCPUs (AMD EPYC).", "r²SCAN relaxations and responses to fields and strains, for 3 phases, in our DFT code (96 atoms): 1,945 s on 16 vCPUs (Intel Xeon).", "the phases relaxed again in PBEsol, in our DFT code, with steps from PET-MAD (96 atoms): 611 s on 8 vCPUs (Intel Xeon).", "PBEsol relaxations and responses to fields and strains, for 3 phases, in our DFT code (96 atoms): 2,770 s on 16 vCPUs (AMD EPYC 9755).", "the phases relaxed again in LDA, in our DFT code, with steps from PET-MAD (96 atoms): 304 s on 8 vCPUs (Intel Xeon).", "LDA relaxations and responses to fields and strains, for 3 phases, in our DFT code (96 atoms): 1,803 s on 16 vCPUs (Intel Xeon).", "HSE06 relaxations and responses to fields and strains, for 3 phases, in our DFT code (96 atoms): 551 s on one H100."]}